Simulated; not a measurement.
{"formula": "FeNi2", "space_group": "Cmcm", "property": "Bader charges", "method": {"name": "r²SCAN, with Bader's analysis of the density", "program": "our DFT code", "known_error": "In our tests on over 100 crystals, our DFT code's and VASP's mean charges of an element differed by 0.01 e in the median, and by about 0.3 e at most, in perchlorates, where our DFT code's match a calculation with all the electrons."}, "notes": ["A Bader charge is not an oxidation state: in a salt it's usually smaller, and in an alloy it also counts how the atoms share the space.", "Our own script averages the atoms' charges, and gives any maximum of the density on a bond between two like atoms of a non-metal or metalloid to those atoms.", "Electrons between the atoms, as in an electride, count as an atom's unless the density has a maximum there.", "The remaining notes are on the crystal's structure and ground state.", "r²SCAN puts the magnetic metals Cr, Fe and Co too low in energy beside many of their compounds, so one that has been made can seem unstable, most of all where that element is among its competing phases.", "r²SCAN can give a metal moments that are too large, or that the real one lacks, and can choose the wrong order."], "values": {"mean_charges_e": {"Fe": 0.43, "Ni": -0.21}, "mean_basin_volumes_Å3": {"Fe": 10.4, "Ni": 11.3}}, "structure": {"cell": {"a": 3.491, "b": 10.627, "c": 3.553}, "sites": [["Fe", "4c", 0, 0.0887, 0.25], ["Ni", "4c", 0, 0.4176, 0.25], ["Ni", "4c", 0, 0.7497, 0.25]], "relaxed_in": "r²SCAN", "starting_structure": "a calculated one from the Alexandria database"}, "ground_state": {"method": "r²SCAN", "program": "our DFT code", "energy_above_hull_meV_per_atom": 21, "magnetic_order": "ferromagnetic"}, "notes_on_the_results": {"notes": ["The remaining notes are on the crystal's structure and ground state.", "Another structure of this formula, one from Alexandria in space group I4_1/amd, lies 5 meV per atom below the crystal."]}, "run_times": {"this_property": ["Our DFT code, r²SCAN single point with Bader charges (6 atoms, 1,344 k-points, spin-polarised): 80 s on 4 vCPUs (AMD EPYC)."]}}